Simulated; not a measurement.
{"material": "amorphous Hf₆₂Zr₃₈ oxide", "nominal_atomic_percent": {"Hf": 20.67, "O": 66.67, "Zr": 12.67}, "how_its_cells_were_made": "The learned potential PET-MAD-S 1.6 cooled 6 melts of about 102 atoms (starting temperature 4300 to 4500 K) at 95 to 290 K/ps, with its pressure corrected to DFT's, to 45% of their starting temperature, and then to 300 K in a few ps. VASP, in r²SCAN+rVV10 without spin, then relaxed each glass's atoms and volume at 0 K. Springs kept the hot anions from pairing. So fast a quench leaves more disorder than a real glass has, and the composition may really crystallise or unmix.", "cell": "Number 4 of 6. One cell's values scatter about the glass's.", "atoms_in_the_cell": {"Hf": 21, "O": 68, "Zr": 13}, "structure": {"method": "A learned potential's quench, last relaxed in r²SCAN+rVV10 by our DFT code.", "cubic_cell_side_angstrom": 10.876, "positions_angstrom": {"Hf": [[6.61, 10.83, 7.9], [5.15, 6.04, 0.54], [1.58, 0.88, 2.11], [8.15, 1.33, 5.6], [3.09, 9.16, 4.73], [9.77, 10.39, 7.7], [8.83, 9.02, 4.92], [8.57, 6.39, 0.89], [8.49, 7.02, 8.15], [10.66, 3.3, 4.07], [4.63, 0.17, 10.26], [5.5, 5.09, 8.31], [3.19, 3.28, 10.79], [3.74, 7.98, 8.92], [8.86, 9.36, 10.53], [3.24, 4.1, 3.36], [6.74, 3.08, 10.75], [8.71, 1.28, 2.3], [6.67, 9.38, 2.08], [0.38, 6.42, 3.63], [3.18, 9.02, 1.39]], "O": [[3.98, 5.88, 3.87], [0.94, 0.04, 7.83], [6.24, 1.17, 9.42], [10.26, 8.2, 3.74], [4.55, 7.82, 5.45], [5.06, 9.75, 8.54], [8.08, 7.41, 10.1], [9.97, 5.19, 4.68], [6.17, 7.21, 1.86], [8.17, 3.32, 6.33], [0.04, 3.23, 8.85], [3.08, 0.18, 5.36], [4.24, 8.68, 3.08], [8.45, 1.25, 7.84], [10.06, 6.03, 2.13], [7.99, 10.15, 6.38], [7.84, 10.69, 0.91], [3.12, 1.4, 9.69], [8.78, 2.72, 10.46], [7.1, 8.51, 3.97], [10.52, 8.13, 0.19], [5.9, 0.04, 3.07], [10.05, 5.47, 10.56], [10.2, 10.67, 9.78], [1.54, 4.58, 0.41], [10.69, 9.27, 6.11], [8.44, 10.85, 3.86], [2.88, 2.52, 2.07], [1.08, 1.66, 3.95], [7.95, 9.59, 8.77], [6.86, 6.14, 7.25], [1.29, 4.6, 3.4], [2.56, 2.12, 7.04], [7.19, 4.02, 8.95], [9.33, 5.3, 7.72], [3.4, 7.26, 0.24], [8.8, 2.47, 4.02], [4.64, 2.71, 4.05], [6.84, 5.53, 4.35], [1.29, 5.85, 6.77], [10.23, 2.8, 2.02], [3.55, 0.22, 1.5], [3.03, 9.67, 9.97], [8.56, 8.43, 1.61], [10.41, 0.15, 2.04], [1.83, 9.83, 3.16], [1.46, 7.46, 1.96], [1.12, 1.81, 0.23], [7.09, 5.01, 0.7], [5.17, 3.66, 7.02], [5.01, 4.28, 10.16], [1.79, 7.5, 4.87], [5.39, 6.85, 9.57], [5.24, 9.48, 0.62], [10.09, 8.3, 8.35], [1.39, 10.03, 0.77], [6.08, 1.1, 6.24], [2.72, 4.08, 9.02], [2.69, 8.56, 7.08], [3.94, 6.25, 7.65], [0.34, 3.0, 6.01], [6.98, 2.31, 1.82], [2.99, 4.16, 5.54], [1.69, 7.29, 9.15], [4.94, 2.07, 0.41], [8.74, 7.35, 6.07], [4.05, 4.66, 1.54], [10.05, 0.79, 5.99]], "Zr": [[1.03, 6.57, 0.06], [0.86, 7.82, 7.18], [1.53, 3.91, 7.48], [8.91, 3.25, 8.29], [10.66, 3.47, 0.12], [1.22, 1.02, 5.97], [10.84, 9.04, 2.01], [8.19, 5.28, 5.72], [3.19, 6.2, 5.82], [5.67, 7.07, 3.92], [1.43, 0.18, 9.81], [5.03, 1.59, 2.39], [4.33, 2.26, 6.03]]}}, "density": {"method": "The volume that VASP's r²SCAN+rVV10 gave after the learned potential's quench.", "known_error": "It was 4% from the measured density (root mean square) in 45 oxide glasses and dense films.", "g_per_cm3": 7.77}, "thermal_conductivity": {"method": "Calculated by the harmonic theory of Allen and Feldman, in r²SCAN+rVV10 without spin, by our plane-wave PAW DFT code. That relaxed the cell's atoms again at its volume, to 0.003 eV/Å, and found its force constants by perturbation theory, at 500 eV and Γ. They were interpolated to 4×4×4 wavevectors, with the long-ranged forces of the Born charges. A mode's diffusivity sums its couplings to the others by the heat flux, and we gave that sum's delta function a Gaussian's standard deviation of 1.1 meV, which is four spacings of the lower half of the modes. The modes have Bose–Einstein statistics, and the structure is frozen at every temperature. Anharmonicity, the long free paths of sound waves, any electrons' heat and a film's interfaces are left out.", "known_error": "It usually reads low, and it failed its check on films. For about 55 bulk oxide glasses at room temperature, it gave a median 0.8 of the measured value, and 0.65 to 1.1 for eight in ten. About a quarter of those were measured as diffusivities, which we multiplied by our own heat capacities. For 19 oxide and nitride films the median was 0.8 too, but that range was 0.5 to 1.6, and it predicted the changes between one laboratory's films no better than assuming none. In–Zn and In–Ga–Zn oxides read 0.45 to 0.75, and no oxide of Hf or Zr could be checked. Other temperatures are nearly unchecked, and the cold values can be much lower still, as Si₃N₄'s was at 100 K.", "at_300_k_w_per_m_k": 0.889, "along_x_y_and_z_at_300_k_w_per_m_k": [0.888, 0.897, 0.882], "by_temperature_w_per_m_k": {"100 K": 0.418, "150 K": 0.592, "200 K": 0.724, "250 K": 0.82, "300 K": 0.889, "400 K": 0.975, "500 K": 1.02, "600 K": 1.05}}, "dielectric_response": {"method": "Perturbation theory in r²SCAN+rVV10 by our DFT code, on a shifted 2×2×2 mesh, with the ions' part from the harmonic modes at Γ. One soft mode can dominate that part in a cell.", "known_error": "These weren't themselves checked against measurements. In 356 oxide cells both constants were a median 2% above those of a method in VASP, whose static constant erred by about 25% against measured oxides. That one was 1.6 to 1.8 times too high for five of nine films with much La or Zr, and only 0.4 to 0.6 of the four highest measured constants, those of Nb₂O₅, SrTa₂O₆, LaLuO₃ and a bismuth borate.", "electronic_dielectric_constant": 4.43, "static_dielectric_constant": 20.5, "mean_born_charges_e": {"Hf": 5.05, "O": -2.53, "Zr": 5.05}}, "notes_on_the_results": {"remarks": ["1 of the 6 melts showed Bragg peaks at first, and ended amorphous only when cooled again, faster."]}, "run_times": ["r²SCAN+rVV10 relaxation, perturbation theory with a field and Allen–Feldman sums in our DFT code (102 atoms): 790 s on 16 vCPUs (AMD EPYC)."]}